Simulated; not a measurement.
{"formula": "CaSbCl6", "space_group": "C2/m", "property": "effective masses", "method": {"name": "r²SCAN+rVV10 without spin–orbit coupling or phonons, as the bare bands' conductivity masses, averaged over each edge's carriers at 300 K", "program": "The DFT code and BoltzTraP2 26.3.1"}, "notes": ["A carrier's mass is the harmonic mean over directions.", "The distance to the next band is the least at one k-point, among the states within 0.1 eV of the edge.", "Spin–orbit coupling on its heavy atoms can change the masses markedly.", "The moments are held in their order, which a real crystal may have lost at 300 K. Another order, even of nearly the same energy, can halve or double a heavy mass.", "The remaining notes are on the crystal's structure and ground state.", "r²SCAN+rVV10 can choose the wrong magnetic order, or give one to a crystal that really has none."], "caution": "Some of these results are doubtful; see the notes after them.", "structure": {"cell": {"a": 6.56, "b": 10.839, "c": 6.48, "beta": 106.62}, "sites": [["Ca", "2a", 0, 0, 0], ["Sb", "2d", 0, 0.5, 0.5], ["Cl", "4i", 0.2484, 0, 0.7283], ["Cl", "8j", 0.2225, 0.3372, 0.7403]], "relaxed_in": "r²SCAN+rVV10", "starting_structure": "a calculated one from the Alexandria database"}, "values": {"electron_mass_mₑ": 6.8, "electron_masses_by_direction_mₑ": {"at 15° from the normal to the ab plane": 5.0, "at 15° from a": 7.3, "along b": 9.5}, "electron_mass_within_layers_mₑ": 6.0, "electron_density_of_states_mass_mₑ": 9.3, "effective_density_of_conduction_states_at_300_K_per_cm3": 7.1e+20, "distance_to_the_next_conduction_band_of_its_spin_eV": 3.45, "hole_mass_mₑ": 6.3, "hole_masses_by_direction_mₑ": {"at 4° from a": 6.0, "along b": 6.4, "at 4° from the normal to the ab plane": 6.5}, "hole_mass_within_layers_mₑ": 6.2, "hole_density_of_states_mass_mₑ": 12, "effective_density_of_valence_states_at_300_K_per_cm3": 1e+21, "distance_to_the_next_valence_band_of_its_spin_eV": 1.28}, "ground_state": {"method": "r²SCAN+rVV10", "program": "dft", "energy_above_hull_meV_per_atom": 93, "magnetic_order": "antiferromagnetic"}, "notes_on_the_results": {"notes": ["The gap of these bands, 0.36 eV, is well under HSE06's, 0.91, so their edges may be other states than the real ones, or have other shapes.", "The magnetic cell is twice as large as the crystal's primitive cell. That folds the bands, so the next band can be the same one, brought from another wavevector.", "The remaining notes are on the crystal's structure and ground state.", "In r²SCAN+rVV10, a gap as narrow as this crystal's is often half the real one, or less.", "By the formula's charges, its Sb has a partly filled s shell, so in the real crystal those ions may split into two valences, and have no moments. In our tests the lowest forms of BaBiO₃, SrBiO₃ and BiO₂ had two Bi sites and no moments."], "on_the_method": {"known_error": "We have no test on magnets or on bands as narrow as its electrons' and holes', whose masses depend strongly on the functional, and whose real carriers often hop as small polarons."}}, "run_times": {"this_property": ["r²SCAN+rVV10 single point with band energies, 6 runs (16 atoms, 256 k-points, spin-polarised): from 31 s (bands at 2 k-points) to 2.0 min (bands at 320 k-points) on 16 vCPUs (Intel Xeon), summing to 6.4 min.", "BoltzTraP2, band interpolation and Boltzmann transport (16 atoms, 4 bands, 554 irreducible k-points): 4 s on 4 vCPUs (AMD EPYC).", "Together these used 1.7 vCPU-hours."]}}